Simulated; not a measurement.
{"property": "how strain changes a hop's barrier", "host": "hcp Ru", "formula": "Ru", "defect": "Cu on a site of Ru paired with a vacancy of Ru", "symbol": "Cu_Ru–v_Ru", "method": "Plane-wave PAW DFT, in a supercell of 96 sites with 4×4×4 k-points, Methfessel–Paxton smearing of 0.2 eV and the defect's own symmetry, at 0 K and without vibrations, dispersion or spin–orbit coupling. The starts are the lowest form and the highest saddle of the lowest path for long-range travel that a search with elastic bands had found in r²SCAN, without strain and with an older build. That path keeps the vacancy within 3.8 Å of the guest. PBEsol relaxed the atoms to 0.005 eV/Å without strain, and to 0.01 at each strain of the series. The saddle, to twice those forces, came from a minimum-mode search on 2×2×2 k-points that tested its curvature and order once but not its ends, and was mostly followed by relaxations across that mode and our own Newton steps along it. r²SCAN and RPBE each moved the atoms again, without strain. Each method has its own lattice and elastic constants, and its cutoff's middle is 390 eV in PBEsol, 450 eV in r²SCAN and 390 eV in RPBE. Each relaxed cell was searched for lower electronic states of that symmetry. A strained one starts from the unstrained structure and magnetic order, so another form may come lower under strain. Dipoles come from the stress less the perfect supercell's, averaged over the defect's own symmetry.", "known_error": "This kind missed its check against measurements. The main methods missed five measured migration volumes, all small and four of them in metals, by 93% of their mean size on average, and one in its sign. PBEsol came within 15% on average of ten activation volumes of diffusion in Cu, Ag, Au and Al, but those are mostly the vacancy's formation. Five interstitials' anisotropies at rest in bcc metals came within 4% on average, though four were measured only as one range. No compound or saddle's anisotropy was checked. The k-mesh suits the barrier and the migration volume, in which its error mostly cancels, but is coarse for each state's own relaxation volume and dipole. ", "definitions": "Strain and stress are positive in tension. The conventional cell's a lies along x and its b in the plane of x and y, and tensors are listed as xx, yy, zz, yz, xz and xy. The elastic dipole is minus the formation energy's slope in the strain, with the atoms' chemical potentials fixed. The relaxation volume is that energy's slope in the pressure, where 1 Å³ is 6.24 meV/GPa. It's the crystal's change of volume at a fixed number of sites. An atom's listed neighbours are only its nearest, and may leave out bonds that are over about a tenth longer. So these volumes and the series leave out the new site that a vacancy's atom may take elsewhere, which its formation volume and enthalpy would include. The barrier is the saddle's energy over the lowest form's, which needn't lie beside it, and leaves out the defect's formation. The migration dipole is the saddle's less the mean over the lowest form's orientations, and a positive migration volume means that pressure raises the barrier. Under biaxial strain the crystal is a film on the named plane with a free face, and under uniaxial stress a bar along the named direction with free sides, both by linear elasticity. Slopes are for the printed orientation under each equivalent plane or direction. The series takes at each sign the one that lowers the energy most, as if the defect could turn, and does so for the form and the saddle separately, so it gives the easiest copy of this hop, which needn't be enough for long-range travel. The barrier's slopes hold only while a strain splits the lowest form's orientations by less than kT.", "notes": ["In this host the slopes under biaxial strain or uniaxial stress may depend on the k-mesh. In three of eight repeats on a finer k-mesh in non-cubic metals, a single defect's slope under biaxial strain or uniaxial stress moved by 12 to 17%, while its volume held."], "host_crystal": {"space_group": "P6_3/mmc", "a_b_c_Å": {"PBEsol": [2.691, 2.691, 4.247], "r²SCAN": [2.704, 2.704, 4.262], "RPBE": [2.734, 2.734, 4.312]}, "volume_per_atom_Å3": {"PBEsol": 13.32, "r²SCAN": 13.49, "RPBE": 13.96}, "bulk_modulus_GPa": {"PBEsol": 347, "r²SCAN": 338, "RPBE": 296}, "elastic_constants_in_PBEsol_GPa": {"C11": 630, "C12": 203, "C13": 189, "C33": 711, "C44": 209, "C66": 214}}, "lowest_form": {"structure_in_PBEsol": {"point_group_within_0.04_Å": "m", "in_words": "One Cu has 11 Ru at 2.63 to 2.75 Å, and lies on a site of Ru, which in the perfect crystal has 12 neighbours at a mean 2.66 Å. A site of Ru, which in the perfect crystal has 12 neighbours at a mean 2.66 Å, is empty, with 11 Ru at 2.60 to 2.70 Å and 1 Cu at 2.67 Å from its middle.", "nearest_atoms_Å": ["Cu 0.67 -1.16 0.00", "Ru -0.68 2.68 2.11", "Ru -0.68 2.68 -2.11", "Ru -1.99 0.40 2.11", "Ru -1.99 0.40 -2.11", "Ru 0.65 0.39 2.13", "Ru 0.65 0.39 -2.13", "Ru -0.66 -1.94 2.12", "Ru -0.66 -1.94 -2.12", "Ru 2.01 -1.96 2.13", "Ru 2.01 -1.96 -2.13", "Ru 2.01 1.16 0.00", "Ru -2.01 -1.16 0.00", "Ru -3.35 1.16 0.00", "Ru 0.67 3.48 0.00", "Ru -2.02 3.49 0.00", "Ru 3.37 -1.18 0.00", "Ru -0.66 -3.51 0.00", "Ru 2.04 -3.54 0.00"]}, "Bader_charges_and_volumes_in_PBEsol": "Cu +0.03 e and 11.5 Å³", "elastic_dipole_eV": {"PBEsol": [-11.8, -10.1, -11.0, 0.0, 0.0, -1.7], "r²SCAN": [-11.3, -9.7, -11.0, 0.0, 0.0, -1.7], "RPBE": [-9.4, -8.0, -8.4, 0.0, 0.0, -1.4]}, "relaxation_volume_Å3": {"PBEsol": -5.1, "r²SCAN": -5.0, "RPBE": -4.7}}, "saddle": {"structure_in_PBEsol": {"point_group_within_0.04_Å": "1", "in_words": "One Cu has 10 Ru at 2.46 to 2.73 Å, and lies 0.19 Å from a site of Ru, which in the perfect crystal has 12 neighbours at a mean 2.66 Å. One Ru lies between the sites, with 3 Ru at 2.41 to 2.45 Å and 1 Cu at 2.46 Å. A site of Ru, which in the perfect crystal has 12 neighbours at a mean 2.66 Å, is empty, with 10 Ru at 2.59 to 2.79 Å and 1 Cu at 2.79 Å from its middle. A site of Ru, which in the perfect crystal has 12 neighbours at a mean 2.66 Å, is empty, with 10 Ru at 2.60 to 2.79 Å and 1 Cu at 2.87 Å from its middle.", "nearest_atoms_Å": ["Cu -1.08 1.26 -0.85", "Ru 0.34 -0.40 0.27", "Ru 1.76 1.21 -0.83", "Ru 1.76 -2.04 1.39", "Ru -1.04 -2.06 1.42", "Ru -0.98 2.71 -2.94", "Ru -2.35 3.50 -0.79", "Ru -2.32 0.35 -2.92", "Ru 0.37 -1.19 3.44", "Ru 0.34 0.33 -2.87", "Ru -0.97 2.65 1.35", "Ru 1.69 -1.97 -2.88", "Ru 1.68 1.10 3.46", "Ru -0.95 -1.96 -2.88", "Ru -0.95 1.10 3.48", "Ru -3.68 1.14 -0.78", "Ru -2.25 0.33 1.33", "Ru -2.27 -1.19 -0.76", "Ru 0.37 3.48 -0.77", "Ru 3.03 0.34 1.34"]}, "Bader_charges_and_volumes_in_PBEsol": "Cu +0.00 e and 10.7 Å³; Ru +0.06 e and 16.6 Å³", "elastic_dipole_eV": {"PBEsol": [-11.7, -3.1, -7.8, -6.0, 0.5, 0.1], "r²SCAN": [-11.1, -2.9, -7.2, -5.6, 0.5, 0.0], "RPBE": [-9.3, -1.5, -5.1, -5.4, 0.5, 0.0]}, "relaxation_volume_Å3": {"PBEsol": -3.5, "r²SCAN": -3.3, "RPBE": -2.9}}, "hop": {"largest_moves_between_its_ends": "Ru by (0.0, 1.5, 2.1) Å", "barrier_eV": {"PBEsol": 2.12, "r²SCAN": 2.05, "RPBE": 1.92}, "migration_dipole_eV": {"PBEsol": [-0.8, 7.8, 3.3, -6.0, 0.5, 0.1], "r²SCAN": [-0.6, 7.6, 3.8, -5.6, 0.5, 0.0], "RPBE": [-0.6, 7.2, 3.3, -5.4, 0.5, 0.0]}, "migration_volume_Å3": {"PBEsol": 1.6, "r²SCAN": 1.7, "RPBE": 1.8}, "slopes_of_the_barrier": {"meV_per_%_of_biaxial_strain": {"(0 0 1)": {"PBEsol": -52, "r²SCAN": -50, "RPBE": -49}}, "meV_per_%_of_strain_under_uniaxial_stress": {"[1 0 0]": {"PBEsol": 35, "r²SCAN": 33, "RPBE": 30}, "[1 1 0]": {"PBEsol": -47, "r²SCAN": -44, "RPBE": -42}, "[0 1 0]": {"PBEsol": -46, "r²SCAN": -45, "RPBE": -43}}}, "classical_rates_with_an_assumed_prefactor_of_1e13_per_s": {"at_400_°C": {"log10_of_hops_per_s": {"PBEsol": -2.8, "r²SCAN": -2.4, "RPBE": -1.4}, "factor_at_1_GPa_of_pressure": {"PBEsol": 0.84, "r²SCAN": 0.83, "RPBE": 0.82}, "range_of_the_methods_in_decades": 1.4}}}, "agreement_of_the_methods": "Each of the defect's volumes and slopes has 3 methods. Of the 7 that aren't close to zero, they agree on every sign, and their range is a median 11% of the largest size.", "series_in_PBEsol": {"hydrostatic_pressure": {"volume_change_%": [-1.5, 0.0, 1.5], "pressure_GPa": [5.41, 0.0, -5.01], "lowest_form": {"mean_distance_from_Cu_to_its_11_nearest_Ru_Å": [2.647, 2.663, 2.68], "mean_distance_from_an_empty_site_of_Ru_to_its_neighbours_Å": [2.626, 2.644, 2.663]}, "saddle": {"mean_distance_from_Cu_to_its_10_nearest_Ru_Å": [2.587, 2.603, 2.62], "mean_distance_from_an_empty_site_of_Ru_to_its_neighbours_less_any_that_has_left_its_site_Å": [2.67, 2.686, 2.703]}, "barrier_eV": [2.167, 2.115, 2.064]}, "biaxial_strain_on_(0 0 1)": {"strain_%": [-2.0, -1.0, 0.0, 1.0, 2.0], "stress_GPa": [-16.55, -7.79, 0.0, 6.87, 12.88], "volume_change_per_unit_strain": 1.47, "lowest_form": {"mean_distance_from_Cu_to_its_11_nearest_Ru_Å": [2.638, 2.65, 2.663, 2.676, 2.69], "mean_distance_from_an_empty_site_of_Ru_to_its_neighbours_Å": [2.614, 2.629, 2.644, 2.66, 2.675]}, "saddle": {"mean_distance_from_Cu_to_its_10_nearest_Ru_Å": [2.578, 2.59, 2.603, 2.617, 2.631], "mean_distance_from_an_empty_site_of_Ru_to_its_neighbours_less_any_that_has_left_its_site_Å": [2.655, 2.67, 2.686, 2.703, 2.719]}, "barrier_eV": [2.17, 2.157, 2.115, 2.055, 1.983]}, "uniaxial_stress_along_[1 0 0]_unless_another_is_named": {"strain_%": [-1.0, 0.0, 1.0], "stress_GPa": [-5.65, 0.0, 5.15], "volume_change_per_unit_strain": 0.54, "lowest_form": {"direction": ["[1 1 0]", null, "[0 1 0]"], "mean_distance_from_Cu_to_its_11_nearest_Ru_Å": [2.657, 2.663, 2.665], "mean_distance_from_an_empty_site_of_Ru_to_its_neighbours_Å": [2.639, 2.644, 2.65]}, "saddle": {"direction": ["[1 0 0]", null, "[1 1 0]"], "mean_distance_from_Cu_to_its_10_nearest_Ru_Å": [2.602, 2.603, 2.61], "mean_distance_from_an_empty_site_of_Ru_to_its_neighbours_less_any_that_has_left_its_site_Å": [2.68, 2.686, 2.692]}, "barrier_eV": [2.09, 2.115, 2.087]}}, "run_times": ["PBEsol relaxation and search for lower states of the perfect supercell, in the DFT code (96 atoms): 56 s on 32 vCPUs (AMD EPYC).", "PBEsol relaxation and search for lower states, in the DFT code (95 atoms): 316 s on 32 vCPUs (AMD EPYC).", "PBEsol relaxations and searches for lower states under strain of the perfect supercell, in the DFT code, 5 runs (96 atoms): 111 to 219 s each on 32 vCPUs (AMD EPYC).", "PBEsol relaxations and searches for lower states under strain, in the DFT code, 3 runs (95 atoms): 636 to 1,256 s each on 32 vCPUs (AMD EPYC).", "PBEsol saddle search, in the DFT code (95 atoms): 246 s on 32 vCPUs (AMD EPYC).", "PBEsol saddle search and search for lower states, in the DFT code (95 atoms): 414 s on 32 vCPUs (AMD EPYC).", "PBEsol saddle searches and searches for lower states under strain, in the DFT code, 3 runs (95 atoms): 678 to 1,537 s each on 32 vCPUs (AMD EPYC).", "r²SCAN relaxation and search for lower states of the perfect supercell, in the DFT code (96 atoms): 87 s on 32 vCPUs (AMD EPYC).", "r²SCAN relaxation and search for lower states, in the DFT code (95 atoms): 584 s on 32 vCPUs (AMD EPYC).", "r²SCAN saddle search and search for lower states, in the DFT code (95 atoms): 823 s on 32 vCPUs (AMD EPYC).", "RPBE relaxation and search for lower states of the perfect supercell, in the DFT code (96 atoms): 60 s on 32 vCPUs (AMD EPYC).", "RPBE relaxation and search for lower states, in the DFT code (95 atoms): 351 s on 32 vCPUs (AMD EPYC).", "RPBE saddle search and search for lower states, in the DFT code (95 atoms): 583 s on 32 vCPUs (AMD EPYC)."]}